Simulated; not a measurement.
{"formula": "Mg2(SeO3)F2", "space_group": "Pnma", "property": "point defect", "of": {"defect": "Cl on O's site", "site": ["O", "4c", 0.163, 0.25, 0.1027]}, "method": {"name": "HSE06 supercell at one k-point, with the atoms held where r²SCAN left them after a search in PBEsol, and corrected for its size", "program": "VASP 6.6.1, with our DFT code for the band gap and the permittivities, and pydefect 0.10.1 for the correction"}, "notes": ["Charges from +1 to −1 were calculated, in a supercell of 128 atoms whose images lie 12.4 Å apart. There, at one mean-value k-point, away from Γ, VASP relaxed twelve defect structures with PBEsol, and then, with r²SCAN, the best at each charge that the defect held. A relaxation stops, often at its first step in the second functional, once it is predicted to gain under 4 meV more in the first or 8 meV in the second, and that gain is counted. One that runs out of steps may have up to 50 meV left. The size correction (after Kumagai and Oba) uses a static permittivity of 5.6 to 7.3 by axis. Of two sites it is on the one that is lowest at a charge of +1, by 0.93 eV in PBEsol. Its other charges were started only there, and on another site its levels may differ.", "Only the nearest neighbours are listed, so longer bonds may be left out.", "The remaining notes are on the crystal's structure and ground state.", "The gap in r²SCAN is typically 20 to 30% too narrow, by our tests."], "caution": "Some of these results are doubtful; see the notes after them.", "values": {"host_band_gap_eV": 6.81, "stable_charges": [1, 0, -1], "transition_levels": [{"charges": "+1/0", "above_valence_band_eV": 3.06, "below_conduction_band_eV": 3.75}, {"charges": "0/-1", "above_valence_band_eV": 4.32, "below_conduction_band_eV": 2.48}]}, "structure": {"cell": {"a": 7.156, "b": 10.107, "c": 5.193}, "sites": [["Mg", "8d", 0.0938, 0.0629, 0.2469], ["Se", "4c", 0.3193, 0.25, 0.8477], ["O", "4c", 0.163, 0.25, 0.1027], ["O", "8d", 0.0407, 0.621, 0.4273], ["F", "8d", 0.159, 0.5417, 0.9251]], "relaxed_in": "r²SCAN", "starting_structure": "a guess, made by putting other elements into another crystal's structure, and relaxing or resizing it with learned potentials"}, "ground_state": {"method": "r²SCAN", "program": "our DFT code", "energy_above_hull_meV_per_atom": 0, "magnetic_order": "none"}, "notes_on_the_results": {"notes": ["VASP then ran HSE06 on three of the defect's structures and on the perfect cell, with the atoms held. Those are the states that were stable in r²SCAN or might become so, and the hybrid hasn't tested any other charge. The valence-band top is the perfect cell's highest level, moved by r²SCAN's step from its k-point to the true top, and the gap of 6.8 eV is HSE06's by our DFT code.", "As the Fermi level rises through the gap, the defect's charge goes from +1 to 0, then −1. (+1/0) lies 3.06 eV above the valence-band top and 3.75 eV below the conduction-band bottom. (0/−1) lies 4.32 eV above the valence-band top and 2.48 eV below the conduction-band bottom.", "Counting from the valence-band top, the study from r²SCAN's energies, in the same gap, has (+1/0) at 3.07 eV; (0/−1) at 4.33 eV.", "At a charge of +1, it has 2 Mg at 2.38 Å and 1 Se at 2.52 Å, where O had 1 Se at 1.73 Å and 2 Mg at 2.09 Å, and lies 0.3 Å off the site, and one Se atom has moved 0.8 Å away from the defect's site. At a charge of 0, with one unpaired electron and 59% of the atoms' spin on one Se, it has 2 Mg at 2.32 Å and 1 Se at 2.73 Å, where O had 1 Se at 1.73 Å and 2 Mg at 2.09 Å, and lies 0.5 Å off the site, and one Se atom has moved 0.7 Å away from the defect's site. At a charge of −1, it has 2 Mg at 2.28 Å, where O had 1 Se at 1.73 Å and 2 Mg at 2.09 Å (of which 1 Se is now 2.97 Å away), and lies 0.6 Å off the site, and one Se atom has moved 0.9 Å away from the defect's site.", "HSE06 often makes so wide a gap too narrow, by a few tenths of an eV or, in the widest, by over 2 eV, so levels may lie further from one edge or both than is given, and one just inside the true gap may be missed."], "on_the_method": {"known_error": "Twenty donors' levels were 0.13 eV from measured ones on average, but the eight deeper than 0.1 eV were 0.3 off and the worst 1.2."}}, "run_times": {"this_property": ["Our DFT code, r²SCAN single point (32 atoms, 36 k-points): 8 s on 4 vCPUs (AMD EPYC).", "Our DFT code, HSE06 single point with band energies (32 atoms, 18 k-points, bands at 4 k-points): 2.4 min on 16 vCPUs (Intel Xeon).", "Our DFT code, r²SCAN single point with band energies (32 atoms, 64 k-points, bands at 4 k-points): 14 s on 16 vCPUs (Intel Xeon).", "Our DFT code, r²SCAN DFPT Γ-point phonons, permittivity and Born charges with their ground state (32 atoms, 36 k-points, further k-points of its own for the field's response): 78 s on 16 vCPUs (AMD EPYC).", "pydefect, finite-size charge corrections, 13 runs: 2 to 4 s each on 4 vCPUs, summing to 34 s.", "Its runs, timed or not, include those on the perfect crystal, and the semilocal search for the defect's structures."]}}